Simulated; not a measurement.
{"formula": "HgCd7Te8", "space_group": "F-43m", "property": "orbital make-up of the electronic states", "method": {"name": "r²SCAN+rVV10, with Löwdin's projections of the states", "program": "our DFT code", "known_error": "In our tests on 61 crystals, our DFT code and VASP agreed within 0.05 eV on a centre and 1 point on a share nine times in ten, but another choice of orbitals often changes a share by 10 to 60% of itself, and typically moves a centre by 0.1 eV, or by 0.3 for an early metal's d and 0.7 for a metal's p."}, "notes": ["Our DFT code projects the states on free atoms' orbitals, made orthogonal by Löwdin's method, and our own script averages over energy, so counts and shares are approximate.", "A shell's centre is the mean energy of the middle 80% of its filled states, over all its element's atoms, and its marks are the means around their 10% and 90% points. Its count includes its share of the bonds, so a formally empty shell has one too.", "In our tests against measurement (in arXiv:1505.05245 and arXiv:2007.11150), r²SCAN put the d states of Zn and Cd 1.6 to 3.2 eV too high.", "Energies are from the valence-band top, and states are counted down to −17 eV. A shell may have gaps between its marks, so its centre is a mean and needn't be a level. Weight in a distant band can pull a mark far out, and the centre too.", "The shares of the highest filled and the lowest empty state are means over any states that are degenerate with them. Those within 0.3 eV can differ, since a flatter band nearby can outweigh that state.", "These states are calculated without spin–orbit coupling, which would split Hg 5d and Te 5p.", "The remaining notes are on the crystal's structure and ground state.", "Without spin–orbit coupling, a narrow gap in r²SCAN+rVV10 of a compound of Sb, Te, Hg or Tl can be too wide as well as too narrow.", "With spin–orbit coupling a gap in r²SCAN+rVV10 is usually too narrow, so it needn't be nearer the real one than the gap without."], "caution": "Some of these results are doubtful; see the notes after them.", "values": {"filled_shells": {"Hg 5d": {"electrons_per_atom": 10.0, "centre_eV": -6.63, "lower_mark_eV": -6.9, "upper_mark_eV": -6.2}, "Cd 4d": {"electrons_per_atom": 10.0, "centre_eV": -8.37, "lower_mark_eV": -8.5, "upper_mark_eV": -8.0}, "Te 5s": {"electrons_per_atom": 1.9, "centre_eV": -10.86, "lower_mark_eV": -11.3, "upper_mark_eV": -7.3}, "Te 5p": {"electrons_per_atom": 5.1, "centre_eV": -2.05, "lower_mark_eV": -4.6, "upper_mark_eV": -0.7}}, "shares_within_0.3_eV_of_the_valence_band_top_percent": {"Te 5p": 92, "Cd 4d": 3, "Hg 5d": 2, "the rest": 3}, "shares_within_0.3_eV_of_the_conduction_band_bottom_percent": {"Te 5s": 20, "Te 5p": 18, "the rest": 61}, "shares_of_the_highest_filled_state_percent": {"Te 5p": 93, "Cd 4d": 4, "Hg 5d": 2, "the rest": 2}, "shares_of_the_lowest_empty_state_percent": {"Te 5s": 25, "Te 5p": 7, "the rest": 68}}, "structure": {"cell": {"a": 13.037}, "sites": [["Hg", "4a", 0, 0, 0], ["Cd", "4b", 0.5, 0.5, 0.5], ["Cd", "24g", 0.0003, 0.25, 0.25], ["Te", "16e", 0.375, 0.375, 0.375], ["Te", "16e", 0.8747, 0.8747, 0.8747]], "relaxed_in": "r²SCAN+rVV10", "starting_structure": "an ordered model of a disordered alloy, made by putting other elements into a structure from the Materials Project or the Crystallography Open Database and relaxing it with the learned potential PET-OMat"}, "ground_state": {"method": "r²SCAN+rVV10", "program": "our DFT code", "energy_above_hull_meV_per_atom": 2, "magnetic_order": "none"}, "notes_on_the_results": {"notes": ["At the conduction-band bottom the band is so light that few k-points lie near it, so the shares within 0.3 eV of it may be off by 10 points.", "The rest of the states lies in shells that aren't named, such as most elements' outer s, or in no orbital, as between the atoms. At the conduction-band bottom it is so large that the named shells are a poor description. Most metals' empty p shells aren't projected on, so their neighbours' counts and shares take in part of that weight.", "The remaining notes are on the crystal's structure and ground state.", "The ground state's band edges weren't searched for again with spin–orbit coupling, so its gap with that may be too wide."]}, "run_times": {"this_property": ["Our DFT code, r²SCAN+rVV10 single point with density of states (16 atoms, 4×4×4 k-mesh, 8×8×8 k-mesh for the density of states): 44 s on 16 vCPUs (AMD EPYC)."]}}